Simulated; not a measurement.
{"formula": "Cs2Mo2O5(HAsO4)2·H2O", "space_group": "P-1", "property": "effective masses", "method": {"name": "r²SCAN without spin–orbit coupling or phonons, as the bare bands' conductivity masses, averaged over each edge's carriers at 300 K", "program": "The DFT code and BoltzTraP2 26.3.1"}, "notes": ["A carrier's mass is the harmonic mean over directions.", "The distance to the next band is the least at one k-point, among the states within 0.1 eV of the edge.", "A density-of-states mass gives the effective density of states at 300 K, and can lie under the conductivity mass where a band isn't parabolic.", "Values are capped at 50 mₑ. A heavier mass is only rough, and the interpolation's noise can make it far too light.", "Coordinates of k are in the reciprocal axes of the conventional cell.", "The remaining notes are on the crystal's structure and ground state.", "In a wide-gap oxide of Ti, V, Nb, Ta, Mo or W, the gap in r²SCAN is typically 0 to 15% below the measured edge of absorption, by our tests."], "caution": "Some of these results are doubtful; see the notes after them.", "values": {"electron_mass_mₑ": "over 50", "electron_masses_by_direction_mₑ": {"at 12° from [10−1]": 39, "at 20° from a": "over 50", "at 18° from the normal to the ac plane": "over 50"}, "electron_density_of_states_mass_mₑ": 19, "effective_density_of_conduction_states_at_300_K_per_cm3": 2e+21, "conduction_bottom_at": "near k = (−0.35, 0.02, 0.32)", "distance_to_the_next_conduction_band_eV": 0.0, "hole_mass_mₑ": "over 50", "hole_masses_by_direction_mₑ": {"at 12° from a": "over 50", "at 9° from [1−1−1]": "over 50", "at 4° from [01−1]": "over 50"}, "hole_density_of_states_mass_mₑ": 24, "effective_density_of_valence_states_at_300_K_per_cm3": 3e+21, "valence_top_at": "zone-boundary point k = (0.5, 0.5, 0.5)", "distance_to_the_next_valence_band_eV": 0.0}, "structure": {"cell": {"a": 7.821, "b": 9.971, "c": 11.045, "alpha": 64.28, "beta": 70.17, "gamma": 73.46}, "sites": [["Cs", "2i", 0.1759, 0.1947, 0.3319], ["Cs", "2i", 0.3005, 0.8202, 0.051], ["Mo", "2i", 0.3687, 0.1891, 0.6919], ["Mo", "2i", 0.3747, 0.7402, 0.6336], ["H", "2i", 0.0117, 0.6274, 0.3889], ["H", "2i", 0.0161, 0.1949, 0.0682], ["H", "2i", 0.0329, 0.9577, 0.8165], ["H", "2i", 0.1787, 0.498, 0.0318], ["As", "2i", 0.1933, 0.4226, 0.8653], ["As", "2i", 0.2968, 0.5421, 0.4433], ["O", "2i", 0.0176, 0.6188, 0.0778], ["O", "2i", 0.0673, 0.0999, 0.1318], ["O", "2i", 0.1145, 0.6717, 0.3822], ["O", "2i", 0.1727, 0.1108, 0.7763], ["O", "2i", 0.1937, 0.5982, 0.74], ["O", "2i", 0.2031, 0.4113, 0.595], ["O", "2i", 0.2066, 0.883, 0.5715], ["O", "2i", 0.2697, 0.4212, 0.9951], ["O", "2i", 0.3565, 0.2898, 0.8176], ["O", "2i", 0.4033, 0.773, 0.7641], ["O", "2i", 0.4088, 0.6539, 0.4585], ["O", "2i", 0.4218, 0.1794, 0.5156], ["O", "2i", 0.4201, 0.4664, 0.3243], ["O", "2i", 0.4628, 0.9481, 0.24]], "relaxed_in": "r²SCAN", "starting_structure": "a calculated one from the Materials Project"}, "ground_state": {"method": "r²SCAN", "program": "dft", "energy_above_hull_meV_per_atom": 0, "magnetic_order": "none"}, "notes_on_the_results": {"notes": ["The conduction band comes within 0.02 eV of its bottom at the zone-boundary point k = (0.5, 0.5, 0.5) too.", "Electrons, whose edge lies at a point near k = (−0.35, 0.02, 0.32): 39.3 mₑ at 12° from [10−1], 56 at 20° from a and 130 at 18° from the normal to the ac plane, with a harmonic mean of 59. Their band comes within 0.02 eV of that edge at the zone-boundary point k = (0.5, 0.5, 0.5), where the gap counts as direct. Their density-of-states mass, with all bands and valleys, is 18.7 mₑ. At the edge's own wavevector, the next band lies 0.05 eV higher. Among the states within 0.1 eV of the edge, that vertical distance falls to zero.", "Holes, whose edge lies at the zone-boundary point k = (0.5, 0.5, 0.5): 60 mₑ at 12° from a, 74 at 9° from [1−1−1] and 170 at 4° from [01−1], with a harmonic mean of 83. Their density-of-states mass, with all bands and valleys, is 24.2 mₑ. At the edge's own wavevector, the next band lies 0.02 eV lower. Among the states within 0.1 eV of the edge, that vertical distance falls to zero.", "HSE06 puts the conduction bottom at zone-boundary point k = (0.5, 0, 0.5), so the electrons' masses may differ from these.", "HSE06 puts the valence top at zone-boundary point k = (0.5, 0, 0.5), so the holes' masses may differ from these.", "The interpolation failed our checks on a uniform k-mesh of 96 points, so these masses are from one of 240, with any finer points near the band edges."], "on_the_method": {"known_error": "We have no test on bands as narrow as its electrons' and holes', whose masses depend strongly on the functional, and whose real carriers often hop as small polarons."}}, "run_times": {"this_property": ["r²SCAN single point with band energies, 10 runs (48 atoms, 12 k-points): from 12 s (bands at 1 k-point) to 2.0 min (bands at 320 k-points) on 16 vCPUs (AMD EPYC), summing to 10 min.", "BoltzTraP2, band interpolation and Boltzmann transport, 2 runs (48 atoms, 21 bands): 6 s (184 irreducible k-points) and 7 s (50 irreducible k-points) on 4 vCPUs (AMD EPYC).", "Together these used 2.7 vCPU-hours."]}}